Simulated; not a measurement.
{"formula": "Ca8Cu2Zn", "space_group": "Cm", "property": "relaxed structure and formation energy", "method": {"name": "r²SCAN", "program": "dft", "known_error": "On alloys and other crystals with few anions or none in our tests, it missed measured formation enthalpies by 0.05 eV per atom and volumes by 1.5% on average. Its competing phases and elements may have used any of our builds. Put on one zero, their energies agreed within 0.13 meV per atom in nine of ten, but about one magnetic run in fifty ended in another state."}, "notes": ["The hull is built from a list of measured and predicted phases of these elements, in the same method. Most of those were relaxed by a learned potential and then loosely by DFT, which in a few left the potential's cell as it was.", "In our tests the cohesive energies of 22 transition metals missed by 0.4 eV per atom on average, and a compound carries its elements' errors in proportion.", "The states at the Fermi level are averaged over about 0.1 eV.", "A label such as Ca1 counts that element's sites, in the structure's order.", "The formation energy is relative to fcc Ca, fcc Cu and hcp Zn.", "Our list of phases has no other structure of this formula, so none was compared."], "values": {"formation_energy_eV_per_atom": 0.0, "energy_above_hull_meV_per_atom": 93, "cohesive_energy_eV_per_atom": 2.36, "band_gap_eV": 0.0, "states_at_fermi_level_per_eV_per_atom": 0.74, "unenhanced_sommerfeld_coefficient_mJ_per_K2_per_mol_of_atoms": 1.75, "density_g_per_cm3": 2.4, "volume_Å3_per_atom": 32.29, "magnetic_order": "none", "dimensions_of_bonding": 3, "is_polar": true, "nearest_neighbours_Å": {"Ca–Cu": 2.99, "Ca–Zn": 3.17}, "neighbours": {"Ca1 and Ca2": "2 Cu at 3.14 to 3.16 Å, 1 Zn at 3.28 to 3.39 Å and 10 Ca at 3.63 to 4.19 Å", "Ca3": "1 Zn at 3.17 Å, 2 Cu at 3.20 and 3.28 Å and 8 Ca at 3.64 to 4.08 Å", "Ca4 and Ca5": "2 Cu at 2.99 to 3.03 Å, 1 Zn at 3.26 to 3.33 Å and 8 Ca at 3.51 to 3.98 Å", "Cu": "8 Ca at 2.99 to 3.28 Å [square antiprism]", "Zn": "8 Ca at 3.17 to 3.39 Å"}, "lowest_mixture_of_other_formulas": [{"formula": "Ca2Cu", "space_group": "Pnma", "share_of_atoms": 0.545, "formation_energy_eV_per_atom": -0.084, "structure_is_from": "the Materials Project"}, {"formula": "Ca2Zn", "space_group": "I4/mmm", "share_of_atoms": 0.273, "formation_energy_eV_per_atom": -0.171, "structure_is_by_analogy": true}, {"formula": "Ca", "share_of_atoms": 0.182}], "energy_above_that_mixture_meV_per_atom": 93}, "structure": {"cell": {"a": 9.11, "b": 13.352, "c": 6.069, "beta": 105.79}, "sites": [["Ca", "2a", 0, 0, 0], ["Ca", "2a", 0.2648, 0, 0.6192], ["Ca", "4b", 0.1286, 0.2711, 0.8045], ["Ca", "4b", 0.3314, 0.3687, 0.395], ["Ca", "4b", 0.4292, 0.1323, 0.2064], ["Cu", "4b", 0.133, 0.1862, 0.3134], ["Zn", "2a", 0.6322, 0, 0.9461]], "relaxed_in": "r²SCAN", "before_relaxation": {"source": "a calculated one from the Alexandria database", "space_group": "Cm", "cell": {"a": 9.147, "b": 13.496, "c": 6.012, "beta": 106.09}, "sites": [["Ca", "2a", 0, 0, 0], ["Ca", "2a", 0.2602, 0, 0.6204], ["Ca", "4b", 0.1277, 0.27, 0.8065], ["Ca", "4b", 0.3305, 0.3695, 0.3959], ["Ca", "4b", 0.4274, 0.1311, 0.2105], ["Cu", "4b", 0.1306, 0.1871, 0.311], ["Zn", "2a", 0.63, 0, 0.9377]]}}, "notes_on_the_results": {"notes": ["DFT reaches this structure both by itself and after a learned potential has taken the relaxation's first steps. No distortion of lower symmetry was looked for, except any that an order of spins or orbitals brings, so the crystal may be unstable against one.", "No moments survive from a start with parallel spins. The first, coarse run had moments, which died in the relaxation."]}, "run_times": {"relaxation_and_ground_state": ["The learned potential PET-MAD, first guess at the structure, which DFT may not use (11 atoms): 12 s on 4 vCPUs (AMD EPYC).", "r²SCAN single point, 3 runs (11 atoms): from 38 s (96 k-points, light settings) to 2.7 min (24 k-points, spin-polarised) on 4 vCPUs, summing to 4.8 min.", "r²SCAN single point, 2 runs (11 atoms): 17 s (288 k-points) and 29 s (96 k-points, spin-polarised, light settings) on 16 vCPUs (AMD EPYC).", "r²SCAN relaxation, 3 runs (11 atoms): from 12 s (45 k-points, 3 steps) to 1.9 min (135 k-points, spin-polarised, 8 steps) on 16 vCPUs (AMD EPYC), summing to 3.5 min.", "r²SCAN single point with band energies (11 atoms, 150 k-points, bands at 186 k-points): 27 s on 16 vCPUs (AMD EPYC).", "Together these used 95 vCPU-minutes."]}}